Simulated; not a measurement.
{"material": "amorphous Hf₄₃Si₂₆Al₂₅Zr₆ oxide", "family": "amorphous high-κ oxides", "design": {"base": "Hf", "second": "Zr", "second_percent": 6, "third": "Al", "third_percent": 25, "fourth": "Si", "fourth_percent": 26, "nitrogen": 0}, "nominal_atomic_percent": {"Al": 8.7, "Hf": 14.96, "O": 65.22, "Si": 9.04, "Zr": 2.09}, "method": "The learned potential PET-MAD-S 1.6 cooled 6 melts of about 100 atoms (starting temperature 4200 to 4400 K) at 92 to 97 K/ps, with its pressure corrected to DFT's, to 45% of their starting temperature, and then to 300 K in a few ps. r²SCAN+rVV10 then relaxed each glass's atoms and volume at 0 K. Springs kept the hot anions from pairing. So fast a quench leaves more disorder than a real glass has, and the composition may really crystallise or unmix. VASP then calculated the cells in r²SCAN+rVV10 at one k-point, without spin. A cell counts as relaxed if no force is over 0.15 eV/Å. A learned potential proposes how the ions follow a strain or a field, and directions in which it slides are pinned. That can leave one cell's modulus a fifth too high. The moduli are Voigt's averages, an upper bound. Neighbours are counted within 1.32 times the cation's usual distance to its three nearest anions, and their means are over the cations. The mean bond length averages each kind of bond's median. The formation energy is from the elements' crystals and molecules, whose runs had their own cutoff and k-meshes, with no correction. The electrons' responses are plain r²SCAN's. The spectrum is of independent electrons on a finer mesh, with the empty bands raised by HSE06's shift. Tauc's line is fitted where α is 30,000 to 200,000 per cm, and no gap is given where it ends well below the cells' lowest transitions. The index is at 633 nm, from ε∞ in a finite field, with that spectrum's dispersion.", "check_against_measurements": {"summary": "Against measurements on dense films and bulk glasses of oxides and oxynitrides, this method's mean error, and its root-mean-square error in a change, were: density 1% low and 5% (45 cases); Young's modulus 18% low and 21% (29 cases); index 1% high and 3% (34 cases); dielectric constant κ 3% low and 37% (76 cases); Tauc gap 13% low and 23% (31 cases, and 1 with no value). Over amorphous materials of all sorts, they were 1% high and 2% for 50 bond lengths, and 1% high and 13% for 53 coordination numbers. No formation energy or thermal conductivity was compared.", "properties": {"density": {"bar": "met", "least_change_taken_as_resolved": "12%"}, "Young's modulus": {"bar": "missed, with an error in a change of 21% (23% among films), against a bar of 11% and 64% for predicting no change", "least_change_taken_as_resolved": "26%"}, "refractive index": {"bar": "missed, with an error in a change of 4.1% among films, against a bar of 3.5% and 19% for predicting no change", "least_change_taken_as_resolved": "7%"}, "dielectric constant κ": {"bar": "missed, with an error in a change of 37% (45% among films), against a bar of 15% and 90% for predicting no change", "least_change_taken_as_resolved": "57%"}, "Tauc gap": {"bar": "missed, with an error in a change of 23%, against a bar of 9% and 39% for predicting no change", "least_change_taken_as_resolved": "26%"}, "mean bond length": {"bar": "missed, with an error in a change of 2.7% among films, against a bar of 2% and 22% for predicting no change", "least_change_taken_as_resolved": "4%"}, "mean coordination number": {"bar": "missed, with an error in a change of 13% (15% among films), against a bar of 10% and 69% for predicting no change", "least_change_taken_as_resolved": "17%"}}}, "density_g_per_cm3": {"mean": 6.037, "standard_error": 0.041, "cells": 6}, "youngs_modulus_gpa": {"mean": 127.034, "standard_error": 4.097, "cells": 6}, "refractive_index": {"mean": 1.859, "standard_error": 0.008, "cells": 4}, "static_dielectric_constant": {"mean": 11.509, "standard_error": 0.435, "cells": 4}, "tauc_gap_ev": {"mean": 5.788, "standard_error": 0.034, "cells": 4}, "mean_coordination": {"mean": 5.255, "standard_error": 0.026, "cells": 6}, "mean_bond_length_angstrom": {"mean": 1.946, "standard_error": 0.003, "cells": 6}, "formation_energy_ev_per_atom": {"mean": -3.39, "standard_error": 0.006, "cells": 6}, "reuss_lower_bound_on_youngs_modulus_gpa": 114.039, "neighbours": {"Al": {"O": {"number": 4.673, "median_distance_angstrom": 1.821}}, "Hf": {"O": {"number": 6.211, "median_distance_angstrom": 2.099}}, "O": {"Al": {"number": 0.623, "median_distance_angstrom": 1.821}, "Hf": {"number": 1.433, "median_distance_angstrom": 2.099}, "Si": {"number": 0.562, "median_distance_angstrom": 1.632}, "Zr": {"number": 0.185, "median_distance_angstrom": 2.128}}, "Si": {"O": {"number": 4.056, "median_distance_angstrom": 1.632}}, "Zr": {"O": {"number": 6.0, "median_distance_angstrom": 2.128}}}, "spectrum": {"note": "Near and below the gap it includes the defect states that so fast a quench leaves.", "photon_energy_ev": [4.8, 5.3, 5.8, 6.3, 6.8, 7.3, 7.8, 8.3, 8.8], "epsilon_2": [0.0, 0.001, 0.04, 0.266, 0.921, 1.806, 2.627, 3.286, 3.416]}, "notes_on_the_results": {"remarks": ["HSE06's highest filled and lowest empty levels at Γ, which may be a defect's, lie 5.54, 5.20, 5.53, 5.70 eV apart in the cells. It puts the six levels on each side of the gap 1.17 eV further apart, on average, than r²SCAN does.", "Tauc's line is fitted to the cells' mean r²SCAN spectrum of independent electrons, raised by that much, where α is 30,000 to 200,000 cm⁻¹. α first reaches 10,000 cm⁻¹ at 6.00 eV and 100,000 cm⁻¹ at 6.70 eV.", "The cells' own indices are 1.870, 1.861, 1.867, 1.836, and those cells' mean density is 6.030 g/cm³."]}, "run_times": ["melt and quench on the learned potential PET-MAD-S 1.6 (with VASP's single points, to correct its pressure), 6 runs (98 to 103 atoms): 3,108 to 5,863 s each on 4 vCPUs (AMD EPYC, Intel Xeon).", "r²SCAN+rVV10 relaxation in VASP, 6 runs (98 to 103 atoms): 214 to 375 s each on 16 vCPUs (AMD EPYC, Intel Xeon).", "r²SCAN response to a field in VASP, 4 runs (98 to 103 atoms): 793 to 1,730 s each on 16 vCPUs (AMD EPYC, Intel Xeon).", "r²SCAN+rVV10 force constants in VASP, 4 runs (98 to 103 atoms): 403 to 658 s each on 16 vCPUs (AMD EPYC, Intel Xeon).", "r²SCAN+rVV10 elastic constants in VASP, 6 runs (98 to 103 atoms): 822 to 1,163 s each on 16 vCPUs (AMD EPYC, Intel Xeon).", "HSE06 levels in VASP, 4 runs (98 to 103 atoms): 103 to 247 s each on 16 vCPUs (Intel Xeon).", "r²SCAN optical spectrum in VASP, 4 runs (98 to 103 atoms): 477 to 585 s each on 16 vCPUs (Intel Xeon)."]}